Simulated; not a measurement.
{"formula": "Sc2CoPt3Si4", "space_group": "P-4m2", "property": "electric field gradients and quadrupole couplings", "method": {"name": "r²SCAN", "program": "dft", "known_error": "These runs use the DFT code's usual PAW data, as the ground state did."}, "notes": ["The gradients are for atoms at rest. Vzz is the tensor's principal value of largest size. A coupling is the size of eQVzz/h, for the isotope's tabulated quadrupole moment Q (Stone, IAEA, INDC(NDS)-0833, 2021). A site's number counts its element's sites in the structure's order.", "Spin–orbit coupling is left out, which can move the gradients at and beside Pt. In our tests it moved some heavy elements' by next to nothing, and Bi's in Bi₂Se₃ by over half.", "The gradients are those of the magnetic state, whose order, uneven filling of the orbitals or slight distortion can give a site a gradient or an asymmetry that the structure's symmetry forbids. Where it makes a site's atoms differ, the largest is given. An NQR line leaves out the hyperfine field of that order, which would split it.", "The remaining notes are on the crystal's structure and ground state.", "r²SCAN puts the magnetic metals Cr, Fe and Co too low in energy beside many of their compounds, so one that has been made can seem unstable, most of all where that element is among its competing phases."], "caution": "Some of these results are doubtful; see the notes after them.", "structure": {"cell": {"a": 3.866, "c": 10.413}, "sites": [["Sc", "2g", 0, 0.5, 0.2295], ["Co", "1a", 0, 0, 0], ["Pt", "1b", 0.5, 0.5, 0], ["Pt", "2g", 0, 0.5, 0.6401], ["Si", "1c", 0.5, 0.5, 0.5], ["Si", "1d", 0, 0, 0.5], ["Si", "2g", 0, 0.5, 0.8668]], "relaxed_in": "r²SCAN", "starting_structure": "a calculated one from the Alexandria database"}, "values": {"sites": {"Sc": {"Vzz_1e21_V_per_m2": 1.87, "asymmetry": 0.16, "isotope": "45Sc", "quadrupole_coupling_size_MHz": 9.94, "highest_NQR_line_MHz": 2.13}, "Co": {"Vzz_1e21_V_per_m2": -4.19, "asymmetry": 0.05, "isotope": "59Co", "quadrupole_coupling_size_MHz": 42.6, "highest_NQR_line_MHz": 9.12}, "Pt1": {"Vzz_1e21_V_per_m2": -3.31, "asymmetry": 0.05, "Vzz_axis": "along c"}, "Pt2": {"Vzz_1e21_V_per_m2": -13.9, "asymmetry": 0.06, "Vzz_axis": "along c (towards a neighbouring Si)"}, "Si1": {"Vzz_1e21_V_per_m2": -1.86, "asymmetry": 0.02}, "Si2": {"Vzz_1e21_V_per_m2": -1.93, "asymmetry": 0.01}, "Si3": {"Vzz_1e21_V_per_m2": -1.22, "asymmetry": 0.04}}}, "ground_state": {"method": "r²SCAN", "program": "dft", "energy_above_hull_meV_per_atom": 60, "magnetic_order": "antiferromagnetic"}, "notes_on_the_results": {"notes": ["At Pt1, a coarser mesh of k-points changes the gradient by 6%.", "By Löwdin's projections in the DFT code, Pt1's d orbitals hold 8.94 electrons, and dxy + dx²−y² − (dxz + dyz)/2 − dz² is −0.04, with z along the axis of Vzz; Pt2's d orbitals hold 8.96 electrons, and dxy + dx²−y² − (dxz + dyz)/2 − dz² is +0.03, with z along the axis of Vzz. These counts move charge from anions to cations, so they compare only between sites with like neighbours, and to about 0.03 electron. A positive imbalance makes Vzz more positive, but uneven p orbitals, which aren't counted, often outweigh it.", "The gradient at Pt1 and Pt2 is what is left of large parts that cancel.", "At Sc, Co, Si1, Si2 and Si3, a coarser mesh of k-points may change the gradient by up to a quarter, or by 0.04 × 10²¹ V/m² where it is small.", "We haven't compared a gradient at Pt1 and Pt2 with measurement, so the known error doesn't cover it.", "The remaining notes are on the crystal's structure and ground state.", "Only some starts reach its moments, and DFT often gives such a metal moments that the real one lacks, so this one's may not be real."]}, "run_times": {"this_property": ["r²SCAN single point with electric field gradients (20 atoms, 576 k-points, spin-polarised): 4.3 min on 16 vCPUs (Intel Xeon).", "r²SCAN single point with electric field gradients on a coarser k-mesh as a check (20 atoms, 300 k-points, spin-polarised): 3.6 min on 16 vCPUs (Intel Xeon).", "r²SCAN single point (20 atoms, 300 k-points, spin-polarised): 78 s on 16 vCPUs (AMD EPYC).", "Together these used 2.5 vCPU-hours."]}}